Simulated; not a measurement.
{"material": "amorphous P₀.₅Sc₀.₅O₁.₂₂N₀.₅₂ on 4H-SiC", "family": "amorphous insulators on GaN and silicon carbide", "design": {"channel": "4H-SiC", "host": "P", "guest": "Sc", "share": 0.5, "nitrogen": 0.3}, "what": "one periodic stack of amorphous P₀.₅Sc₀.₅O₁.₂₂N₀.₅₂ and 4H-SiC(0001), with two interfaces", "formula": "Sc20C120H24N24O56P20Si120", "method": "Quenched from the melt with the learned potential PET-MAD, and partly relaxed in r²SCAN with the channel's inner planes held. The barriers use this stack's line-up, HSE06 edges for the channel, and dielectric-dependent PBE0 edges for the vibrating glass. The channel is two mirrored halves, whose backs are capped with hydrogen and face each other across a gap.", "check_against_measurements": {"summary": "Barriers for holes were compared with 18 photoemission values from three groups, mostly of simple oxides on GaN. A change of insulator within one group's values was 0.63 eV off, against 1.03 eV for predicting no change, but among the metal oxides alone it was hardly better than predicting no change. Barriers for electrons failed the same check (1.6 eV off, no better than no change), and oxynitrides, the interface's own dipole and the other properties are unchecked.", "properties": {"barrier for holes": {"bar": "missed, with an error in a change of 0.63 eV, where 0.5 was allowed and predicting no change gives 1.03", "least_change_taken_as_resolved": "0.65 eV"}}, "failed": {"barrier for electrons": "an error in a change of 1.63 eV, against a bar of 0.50 and 1.60 for predicting no change"}}, "caveats": ["The hybrid's gaps of these glasses can miss those of real films by about 2 eV either way. Silica's is 9.9 eV against a measured 8.9 (Afanas'ev and Stesmans, 2000), and MgO's barriers on GaN are 2.3 eV for holes and 0.1 for electrons, against a measured 1.2 and 2.8 (Supardan and colleagues, 2019)."], "caution": "Some of these results are doubtful; see the notes after them.", "quench_ps": 14.1, "barriers_ev": {"electrons": 1.66, "holes": 1.158}, "r2scan_gap_at_one_k_point_ev": 0.03, "largest_force_left_ev_angstrom": 0.237, "structure_from_learned_potential": {"lattice_angstrom": [[9.228, 5.328, 0.0], [-9.228, 5.328, 0.0], [0.0, 0.0, 45.436]], "sites_fractional": [["Si", 0.9971, 0.5032, 0.6041], ["Si", 0.1691, 0.8407, 0.6032], ["Si", 0.0006, 0.006, 0.6035], ["Si", 0.1672, 0.3381, 0.6058], ["Si", 0.3321, 0.6707, 0.6034], ["Si", 0.3339, 0.1694, 0.6021], ["Si", 0.5022, 0.5075, 0.6029], ["Si", 0.6651, 0.839, 0.6037], ["Si", 0.4969, 0.004, 0.6019], ["Si", 0.6656, 0.3378, 0.6031], ["Si", 0.8294, 0.6734, 0.6053], ["Si", 0.8337, 0.1744, 0.603], ["C", 0.1642, 0.6703, 0.5897], ["C", 0.3328, 0.0043, 0.5877], ["C", 0.1676, 0.1719, 0.5897], ["C", 0.333, 0.5035, 0.5895], ["C", 0.4984, 0.8377, 0.5892], ["C", 0.4993, 0.3377, 0.5891], ["C", 0.6658, 0.6726, 0.5888], ["C", 0.8334, 0.0056, 0.5896], ["C", 0.6654, 0.1698, 0.589], ["C", 0.8325, 0.5057, 0.5899], ["C", 0.0002, 0.8378, 0.5899], ["C", 0.0016, 0.3387, 0.5895], ["Si", 0.1657, 0.667, 0.5482], ["Si", 0.3329, 0.0005, 0.5472], ["Si", 0.1667, 0.1678, 0.5482], ["Si", 0.3329, 0.5003, 0.5483], ["Si", 0.4997, 0.8338, 0.5479], ["Si", 0.4998, 0.3342, 0.5478], ["Si", 0.6666, 0.6677, 0.548], ["Si", 0.8334, 0.0008, 0.5482], ["Si", 0.6665, 0.1671, 0.5478], ["Si", 0.8334, 0.5014, 0.5484], ["Si", 0.9999, 0.8338, 0.5484], ["Si", 0.0008, 0.3345, 0.5483], ["C", 0.1667, 0.5, 0.534], ["C", 0.3333, 0.8333, 0.534], ["C", 0.1667, 1.0, 0.534], ["C", 0.3333, 0.3333, 0.534], ["C", 0.5, 0.6667, 0.534], ["C", 0.5, 0.1667, 0.534], ["C", 0.6667, 0.5, 0.534], ["C", 0.8333, 0.8333, 0.534], ["C", 0.6667, 1.0, 0.534], ["C", 0.8333, 0.3333, 0.534], ["C", 0.0, 0.6667, 0.534], ["C", 0.0, 0.1667, 0.534], ["Si", 0.1667, 0.5, 0.4923], ["Si", 0.3333, 0.8333, 0.4923], ["Si", 0.1667, 1.0, 0.4923], ["Si", 0.3333, 0.3333, 0.4923], ["Si", 0.5, 0.6667, 0.4923], ["Si", 0.5, 0.1667, 0.4923], ["Si", 0.6667, 0.5, 0.4923], ["Si", 0.8333, 0.8333, 0.4923], ["Si", 0.6667, 1.0, 0.4923], ["Si", 0.8333, 0.3333, 0.4923], ["Si", 0.0, 0.6667, 0.4923], ["Si", 0.0, 0.1667, 0.4923], ["C", 0.1667, 0.6667, 0.4784], ["C", 0.3333, 0.0, 0.4784], ["C", 0.1667, 0.1667, 0.4784], ["C", 0.3333, 0.5, 0.4784], ["C", 0.5, 0.8333, 0.4784], ["C", 0.5, 0.3333, 0.4784], ["C", 0.6667, 0.6667, 0.4784], ["C", 0.8333, 0.0, 0.4784], ["C", 0.6667, 0.1667, 0.4784], ["C", 0.8333, 0.5, 0.4784], ["C", 0.0, 0.8333, 0.4784], ["C", 0.0, 0.3333, 0.4784], ["Si", 0.1667, 0.6667, 0.4369], ["Si", 0.3333, 0.0, 0.4369], ["Si", 0.1667, 0.1667, 0.4369], ["Si", 0.3333, 0.5, 0.4369], ["Si", 0.5, 0.8333, 0.4369], ["Si", 0.5, 0.3333, 0.4369], ["Si", 0.6667, 0.6667, 0.4369], ["Si", 0.8333, 0.0, 0.4369], ["Si", 0.6667, 0.1667, 0.4369], ["Si", 0.8333, 0.5, 0.4369], ["Si", 0.0, 0.8333, 0.4369], ["Si", 0.0, 0.3333, 0.4369], ["C", 1.0, 0.5, 0.4232], ["C", 0.1667, 0.8333, 0.4232], ["C", 0.0, 0.0, 0.4232], ["C", 0.1667, 0.3333, 0.4232], ["C", 0.3333, 0.6667, 0.4232], ["C", 0.3333, 0.1667, 0.4232], ["C", 0.5, 0.5, 0.4232], ["C", 0.6667, 0.8333, 0.4232], ["C", 0.5, 1.0, 0.4232], ["C", 0.6667, 0.3333, 0.4232], ["C", 0.8333, 0.6667, 0.4232], ["C", 0.8333, 0.1667, 0.4232], ["Si", 1.0, 0.5, 0.3815], ["Si", 0.1667, 0.8333, 0.3815], ["Si", 0.0, 0.0, 0.3815], ["Si", 0.1667, 0.3333, 0.3815], ["Si", 0.3333, 0.6667, 0.3815], ["Si", 0.3333, 0.1667, 0.3815], ["Si", 0.5, 0.5, 0.3815], ["Si", 0.6667, 0.8333, 0.3815], ["Si", 0.5, 1.0, 0.3815], ["Si", 0.6667, 0.3333, 0.3815], ["Si", 0.8333, 0.6667, 0.3815], ["Si", 0.8333, 0.1667, 0.3815], ["C", 0.1667, 0.6667, 0.3676], ["C", 0.3333, 0.0, 0.3676], ["C", 0.1667, 0.1667, 0.3676], ["C", 0.3333, 0.5, 0.3676], ["C", 0.5, 0.8333, 0.3676], ["C", 0.5, 0.3333, 0.3676], ["C", 0.6667, 0.6667, 0.3676], ["C", 0.8333, 0.0, 0.3676], ["C", 0.6667, 0.1667, 0.3676], ["C", 0.8333, 0.5, 0.3676], ["C", 0.0, 0.8333, 0.3676], ["C", 0.0, 0.3333, 0.3676], ["H", 0.1667, 0.6667, 0.344], ["H", 0.3333, 0.0, 0.344], ["H", 0.1667, 0.1667, 0.344], ["H", 0.3333, 0.5, 0.344], ["H", 0.5, 0.8333, 0.344], ["H", 0.5, 0.3333, 0.344], ["H", 0.6667, 0.6667, 0.344], ["H", 0.8333, 0.0, 0.344], ["H", 0.6667, 0.1667, 0.344], ["H", 0.8333, 0.5, 0.344], ["H", 0.0, 0.8333, 0.344], ["H", 0.0, 0.3333, 0.344], ["Si", 0.9995, 0.4997, 0.0021], ["Si", 0.1676, 0.8397, 0.9984], ["Si", 0.9975, 0.9942, 0.9945], ["Si", 0.1633, 0.3335, 0.0006], ["Si", 0.3395, 0.6672, 0.9992], ["Si", 0.3372, 0.1731, 0.0018], ["Si", 0.5018, 0.5018, 0.9998], ["Si", 0.6664, 0.8312, 0.0017], ["Si", 0.5005, 0.0014, 0.0003], ["Si", 0.6668, 0.3344, 0.0005], ["Si", 0.8345, 0.6649, 0.0002], ["Si", 0.836, 0.1698, 0.0022], ["C", 0.1706, 0.6698, 0.0115], ["C", 0.3351, 0.0026, 0.0138], ["C", 0.1625, 0.165, 0.0123], ["C", 0.3323, 0.4989, 0.0135], ["C", 0.5004, 0.8344, 0.014], ["C", 0.503, 0.3383, 0.015], ["C", 0.6676, 0.6666, 0.0145], ["C", 0.8346, 0.9999, 0.0122], ["C", 0.6672, 0.1665, 0.0138], ["C", 0.8342, 0.4992, 0.0147], ["C", 0.0004, 0.8345, 0.0134], ["C", 0.0008, 0.3347, 0.0159], ["Si", 0.1676, 0.6677, 0.0548], ["Si", 0.3334, 0.0001, 0.0554], ["Si", 0.1649, 0.1656, 0.0547], ["Si", 0.333, 0.4995, 0.0553], ["Si", 0.4997, 0.8334, 0.0556], ["Si", 0.5007, 0.3348, 0.0559], ["Si", 0.6669, 0.6664, 0.0557], ["Si", 0.8343, 0.9996, 0.0549], ["Si", 0.6664, 0.1665, 0.0556], ["Si", 0.8333, 0.5, 0.0558], ["Si", 0.0003, 0.8344, 0.0547], ["Si", 0.0002, 0.3336, 0.0566], ["C", 0.1667, 0.5, 0.0692], ["C", 0.3333, 0.8333, 0.0692], ["C", 0.1667, 1.0, 0.0692], ["C", 0.3333, 0.3333, 0.0692], ["C", 0.5, 0.6667, 0.0692], ["C", 0.5, 0.1667, 0.0692], ["C", 0.6667, 0.5, 0.0692], ["C", 0.8333, 0.8333, 0.0692], ["C", 0.6667, 1.0, 0.0692], ["C", 0.8333, 0.3333, 0.0692], ["C", 0.0, 0.6667, 0.0692], ["C", 0.0, 0.1667, 0.0692], ["Si", 0.1667, 0.5, 0.1108], ["Si", 0.3333, 0.8333, 0.1108], ["Si", 0.1667, 1.0, 0.1108], ["Si", 0.3333, 0.3333, 0.1108], ["Si", 0.5, 0.6667, 0.1108], ["Si", 0.5, 0.1667, 0.1108], ["Si", 0.6667, 0.5, 0.1108], ["Si", 0.8333, 0.8333, 0.1108], ["Si", 0.6667, 1.0, 0.1108], ["Si", 0.8333, 0.3333, 0.1108], ["Si", 0.0, 0.6667, 0.1108], ["Si", 0.0, 0.1667, 0.1108], ["C", 0.1667, 0.6667, 0.1247], ["C", 0.3333, 0.0, 0.1247], ["C", 0.1667, 0.1667, 0.1247], ["C", 0.3333, 0.5, 0.1247], ["C", 0.5, 0.8333, 0.1247], ["C", 0.5, 0.3333, 0.1247], ["C", 0.6667, 0.6667, 0.1247], ["C", 0.8333, 0.0, 0.1247], ["C", 0.6667, 0.1667, 0.1247], ["C", 0.8333, 0.5, 0.1247], ["C", 0.0, 0.8333, 0.1247], ["C", 0.0, 0.3333, 0.1247], ["Si", 0.1667, 0.6667, 0.1663], ["Si", 0.3333, 0.0, 0.1663], ["Si", 0.1667, 0.1667, 0.1663], ["Si", 0.3333, 0.5, 0.1663], ["Si", 0.5, 0.8333, 0.1663], ["Si", 0.5, 0.3333, 0.1663], ["Si", 0.6667, 0.6667, 0.1663], ["Si", 0.8333, 0.0, 0.1663], ["Si", 0.6667, 0.1667, 0.1663], ["Si", 0.8333, 0.5, 0.1663], ["Si", 0.0, 0.8333, 0.1663], ["Si", 0.0, 0.3333, 0.1663], ["C", 1.0, 0.5, 0.18], ["C", 0.1667, 0.8333, 0.18], ["C", 0.0, 0.0, 0.18], ["C", 0.1667, 0.3333, 0.18], ["C", 0.3333, 0.6667, 0.18], ["C", 0.3333, 0.1667, 0.18], ["C", 0.5, 0.5, 0.18], ["C", 0.6667, 0.8333, 0.18], ["C", 0.5, 1.0, 0.18], ["C", 0.6667, 0.3333, 0.18], ["C", 0.8333, 0.6667, 0.18], ["C", 0.8333, 0.1667, 0.18], ["Si", 1.0, 0.5, 0.2217], ["Si", 0.1667, 0.8333, 0.2217], ["Si", 0.0, 0.0, 0.2217], ["Si", 0.1667, 0.3333, 0.2217], ["Si", 0.3333, 0.6667, 0.2217], ["Si", 0.3333, 0.1667, 0.2217], ["Si", 0.5, 0.5, 0.2217], ["Si", 0.6667, 0.8333, 0.2217], ["Si", 0.5, 1.0, 0.2217], ["Si", 0.6667, 0.3333, 0.2217], ["Si", 0.8333, 0.6667, 0.2217], ["Si", 0.8333, 0.1667, 0.2217], ["C", 0.1667, 0.6667, 0.2355], ["C", 0.3333, 0.0, 0.2355], ["C", 0.1667, 0.1667, 0.2355], ["C", 0.3333, 0.5, 0.2355], ["C", 0.5, 0.8333, 0.2355], ["C", 0.5, 0.3333, 0.2355], ["C", 0.6667, 0.6667, 0.2355], ["C", 0.8333, 0.0, 0.2355], ["C", 0.6667, 0.1667, 0.2355], ["C", 0.8333, 0.5, 0.2355], ["C", 0.0, 0.8333, 0.2355], ["C", 0.0, 0.3333, 0.2355], ["H", 0.1667, 0.6667, 0.2591], ["H", 0.3333, 0.0, 0.2591], ["H", 0.1667, 0.1667, 0.2591], ["H", 0.3333, 0.5, 0.2591], ["H", 0.5, 0.8333, 0.2591], ["H", 0.5, 0.3333, 0.2591], ["H", 0.6667, 0.6667, 0.2591], ["H", 0.8333, 0.0, 0.2591], ["H", 0.6667, 0.1667, 0.2591], ["H", 0.8333, 0.5, 0.2591], ["H", 0.0, 0.8333, 0.2591], ["H", 0.0, 0.3333, 0.2591], ["N", 0.8217, 0.6915, 0.6418], ["O", 0.2395, 0.6352, 0.706], ["O", 0.9746, 0.3394, 0.9195], ["O", 0.0232, 0.4956, 0.75], ["O", 0.3761, 0.5249, 0.687], ["O", 0.8112, 0.2409, 0.8062], ["O", 0.6912, 0.9882, 0.7979], ["O", 0.1578, 0.9102, 0.9054], ["O", 0.2832, 0.4426, 0.8844], ["Sc", 0.5139, 0.623, 0.873], ["P", 0.7931, 0.0142, 0.8588], ["O", 0.0034, 0.0157, 0.6394], ["Sc", 0.8953, 0.4349, 0.8291], ["O", 0.3759, 0.67, 0.963], ["N", 0.4551, 0.6514, 0.7373], ["P", 0.6568, 0.4441, 0.8754], ["O", 0.3513, 0.193, 0.9667], ["P", 0.2639, 0.2417, 0.7882], ["Sc", 0.1742, 0.5232, 0.6633], ["O", 0.4201, 0.8844, 0.9131], ["N", 0.19, 0.8707, 0.6408], ["O", 0.9266, 0.0888, 0.8378], ["P", 0.319, 0.3182, 0.8842], ["Sc", 0.1567, 0.3817, 0.8451], ["P", 0.3933, 0.1042, 0.8207], ["O", 0.3652, 0.7552, 0.7983], ["N", 0.7285, 0.1381, 0.692], ["N", 0.6826, 0.073, 0.8514], ["O", 0.9948, 0.4745, 0.9654], ["Sc", 0.5257, 0.3456, 0.9385], ["O", 0.9334, 0.2336, 0.7495], ["P", 0.6672, 0.1011, 0.8164], ["N", 0.7203, 0.8411, 0.8593], ["O", 0.0688, 0.9047, 0.7066], ["Sc", 0.4878, 0.2702, 0.7365], ["O", 0.691, 0.4272, 0.9083], ["O", 0.1326, 0.3409, 0.9636], ["N", 0.1949, 0.3998, 0.7306], ["P", 0.3257, 0.5654, 0.7153], ["N", 0.3913, 0.2438, 0.8052], ["O", 0.9633, 0.8296, 0.8526], ["N", 0.1755, 0.3425, 0.6436], ["P", 0.1997, 0.2434, 0.7251], ["O", 0.8531, 0.0756, 0.8899], ["O", 0.9843, 0.374, 0.6993], ["Sc", 0.5406, 0.8142, 0.7722], ["N", 0.7513, 0.4339, 0.7416], ["O", 0.3663, 0.5952, 0.8384], ["N", 0.505, 0.5184, 0.9618], ["P", 0.338, 0.9968, 0.6561], ["O", 0.5092, 0.5099, 0.639], ["P", 0.2908, 0.6789, 0.8267], ["O", 0.9746, 0.9629, 0.7977], ["O", 0.5001, 0.9946, 0.9639], ["Sc", 0.997, 0.8405, 0.6633], ["O", 0.6319, 0.9531, 0.7369], ["Sc", 0.9769, 0.7778, 0.9362], ["Sc", 0.8785, 0.7906, 0.7737], ["P", 0.0214, 0.3685, 0.7314], ["O", 0.2982, 0.2525, 0.9148], ["N", 0.6738, 0.6158, 0.7152], ["O", 0.205, 0.2115, 0.8619], ["O", 0.1332, 0.5526, 0.8216], ["Sc", 0.7787, 0.9198, 0.9247], ["O", 0.6713, 0.0932, 0.9214], ["Sc", 0.8003, 0.3433, 0.6674], ["O", 0.9679, 0.6955, 0.7495], ["O", 0.9936, 0.4932, 0.6405], ["N", 0.7268, 0.3682, 0.8572], ["N", 0.5503, 0.7039, 0.9158], ["P", 0.9001, 0.5377, 0.7584], ["O", 0.3425, 0.1637, 0.6388], ["P", 0.9639, 0.9606, 0.7129], ["O", 0.6574, 0.8435, 0.6391], ["Sc", 0.6701, 0.7056, 0.6662], ["O", 0.5144, 0.0984, 0.7295], ["O", 0.8353, 0.6519, 0.9651], ["O", 0.5999, 0.3564, 0.6972], ["O", 0.4951, 0.4443, 0.7547], ["O", 0.2373, 0.9773, 0.8149], ["P", 0.7283, 0.4991, 0.7104], ["O", 0.3209, 0.6685, 0.6386], ["P", 0.8231, 0.774, 0.8712], ["O", 0.2918, 0.7792, 0.8508], ["P", 0.5784, 0.6046, 0.7448], ["N", 0.6611, 0.7101, 0.7717], ["O", 0.9727, 0.3539, 0.8598], ["P", 0.5128, 0.0246, 0.9299], ["N", 0.8586, 0.8091, 0.905], ["Sc", 0.0874, 0.021, 0.8343], ["O", 0.6665, 0.3334, 0.6383], ["O", 0.1698, 0.8572, 0.9629], ["P", 0.6302, 0.0677, 0.7181], ["P", 0.9919, 0.3379, 0.9517], ["O", 0.879, 0.5323, 0.7916], ["O", 0.8552, 0.5478, 0.6895], ["Sc", 0.3522, 0.3451, 0.6617], ["Sc", 0.3167, 0.9292, 0.881], ["O", 0.8623, 0.1973, 0.9657], ["O", 0.8363, 0.1894, 0.6388], ["N", 0.2465, 0.1907, 0.7548], ["N", 0.5241, 0.0945, 0.8061], ["N", 0.9912, 0.9789, 0.9565], ["Sc", 0.2081, 0.0581, 0.937], ["N", 0.8437, 0.9001, 0.6878], ["O", 0.4502, 0.123, 0.9216], ["N", 0.1478, 0.2693, 0.8026], ["O", 0.3319, 0.2731, 0.706], ["N", 0.7099, 0.6078, 0.8647], ["Sc", 0.7997, 0.257, 0.8874], ["Sc", 0.9225, 0.116, 0.7882], ["O", 0.6576, 0.3276, 0.9654], ["O", 0.6484, 0.8109, 0.9649], ["O", 0.4741, 0.0081, 0.6379], ["O", 0.9113, 0.9447, 0.7448], ["Sc", 0.9095, 0.1023, 0.6689], ["P", 0.5112, 0.6618, 0.9484], ["N", 0.0551, 0.1398, 0.7077], ["O", 0.4036, 0.1098, 0.8547], ["N", 0.4838, 0.3986, 0.8746]]}, "structure_after_r2scan": {"lattice_angstrom": [[9.228, 5.328, 0.0], [-9.228, 5.328, 0.0], [0.0, 0.0, 45.436]], "sites_fractional": [["Si", 0.9993, 0.4995, 0.6047], ["Si", 0.1709, 0.8377, 0.6032], ["Si", 0.0, 0.0009, 0.604], ["Si", 0.1691, 0.3354, 0.6055], ["Si", 0.3327, 0.667, 0.6041], ["Si", 0.3342, 0.1651, 0.6016], ["Si", 0.5015, 0.5018, 0.6032], ["Si", 0.6674, 0.8354, 0.6046], ["Si", 0.498, 0.0015, 0.602], ["Si", 0.6661, 0.333, 0.6035], ["Si", 0.8321, 0.6681, 0.6039], ["Si", 0.8346, 0.1707, 0.6029], ["C", 0.165, 0.6668, 0.5901], ["C", 0.3338, 0.0008, 0.5875], ["C", 0.1667, 0.1668, 0.59], ["C", 0.3345, 0.5014, 0.5895], ["C", 0.5, 0.8344, 0.5903], ["C", 0.4999, 0.3339, 0.5893], ["C", 0.665, 0.6687, 0.5893], ["C", 0.8334, 0.0014, 0.5899], ["C", 0.6661, 0.1663, 0.589], ["C", 0.8332, 0.4994, 0.5898], ["C", 0.001, 0.8343, 0.5897], ["C", 0.0016, 0.335, 0.5896], ["Si", 0.1661, 0.6665, 0.5484], ["Si", 0.3333, 0.0001, 0.547], ["Si", 0.1666, 0.1671, 0.5482], ["Si", 0.3335, 0.5002, 0.5483], ["Si", 0.5005, 0.8333, 0.5483], ["Si", 0.5001, 0.3336, 0.5478], ["Si", 0.6668, 0.6673, 0.5479], ["Si", 0.8334, 0.0003, 0.5482], ["Si", 0.6667, 0.1667, 0.5478], ["Si", 0.8339, 0.5007, 0.5482], ["Si", 0.0004, 0.8334, 0.5481], ["Si", 0.0011, 0.3342, 0.5482], ["C", 0.1667, 0.5, 0.534], ["C", 0.3333, 0.8333, 0.534], ["C", 0.1667, 1.0, 0.534], ["C", 0.3333, 0.3333, 0.534], ["C", 0.5, 0.6667, 0.534], ["C", 0.5, 0.1667, 0.534], ["C", 0.6667, 0.5, 0.534], ["C", 0.8333, 0.8333, 0.534], ["C", 0.6667, 1.0, 0.534], ["C", 0.8333, 0.3333, 0.534], ["C", 0.0, 0.6667, 0.534], ["C", 0.0, 0.1667, 0.534], ["Si", 0.1667, 0.5, 0.4923], ["Si", 0.3333, 0.8333, 0.4923], ["Si", 0.1667, 1.0, 0.4923], ["Si", 0.3333, 0.3333, 0.4923], ["Si", 0.5, 0.6667, 0.4923], ["Si", 0.5, 0.1667, 0.4923], ["Si", 0.6667, 0.5, 0.4923], ["Si", 0.8333, 0.8333, 0.4923], ["Si", 0.6667, 1.0, 0.4923], ["Si", 0.8333, 0.3333, 0.4923], ["Si", 0.0, 0.6667, 0.4923], ["Si", 0.0, 0.1667, 0.4923], ["C", 0.1667, 0.6667, 0.4784], ["C", 0.3333, 0.0, 0.4784], ["C", 0.1667, 0.1667, 0.4784], ["C", 0.3333, 0.5, 0.4784], ["C", 0.5, 0.8333, 0.4784], ["C", 0.5, 0.3333, 0.4784], ["C", 0.6667, 0.6667, 0.4784], ["C", 0.8333, 0.0, 0.4784], ["C", 0.6667, 0.1667, 0.4784], ["C", 0.8333, 0.5, 0.4784], ["C", 0.0, 0.8333, 0.4784], ["C", 0.0, 0.3333, 0.4784], ["Si", 0.1667, 0.6667, 0.4369], ["Si", 0.3333, 0.0, 0.4369], ["Si", 0.1667, 0.1667, 0.4369], ["Si", 0.3333, 0.5, 0.4369], ["Si", 0.5, 0.8333, 0.4369], ["Si", 0.5, 0.3333, 0.4369], ["Si", 0.6667, 0.6667, 0.4369], ["Si", 0.8333, 0.0, 0.4369], ["Si", 0.6667, 0.1667, 0.4369], ["Si", 0.8333, 0.5, 0.4369], ["Si", 0.0, 0.8333, 0.4369], ["Si", 0.0, 0.3333, 0.4369], ["C", 1.0, 0.5, 0.4232], ["C", 0.1667, 0.8333, 0.4232], ["C", 0.0, 0.0, 0.4232], ["C", 0.1667, 0.3333, 0.4232], ["C", 0.3333, 0.6667, 0.4232], ["C", 0.3333, 0.1667, 0.4232], ["C", 0.5, 0.5, 0.4232], ["C", 0.6667, 0.8333, 0.4232], ["C", 0.5, 1.0, 0.4232], ["C", 0.6667, 0.3333, 0.4232], ["C", 0.8333, 0.6667, 0.4232], ["C", 0.8333, 0.1667, 0.4232], ["Si", 1.0, 0.5, 0.3815], ["Si", 0.1667, 0.8333, 0.3815], ["Si", 0.0, 0.0, 0.3815], ["Si", 0.1667, 0.3333, 0.3815], ["Si", 0.3333, 0.6667, 0.3815], ["Si", 0.3333, 0.1667, 0.3815], ["Si", 0.5, 0.5, 0.3815], ["Si", 0.6667, 0.8333, 0.3815], ["Si", 0.5, 1.0, 0.3815], ["Si", 0.6667, 0.3333, 0.3815], ["Si", 0.8333, 0.6667, 0.3815], ["Si", 0.8333, 0.1667, 0.3815], ["C", 0.1667, 0.6667, 0.3676], ["C", 0.3333, 0.0, 0.3676], ["C", 0.1667, 0.1667, 0.3676], ["C", 0.3333, 0.5, 0.3676], ["C", 0.5, 0.8333, 0.3676], ["C", 0.5, 0.3333, 0.3676], ["C", 0.6667, 0.6667, 0.3676], ["C", 0.8333, 0.0, 0.3676], ["C", 0.6667, 0.1667, 0.3676], ["C", 0.8333, 0.5, 0.3676], ["C", 0.0, 0.8333, 0.3676], ["C", 0.0, 0.3333, 0.3676], ["H", 0.1667, 0.6667, 0.344], ["H", 0.3333, 0.0, 0.344], ["H", 0.1667, 0.1667, 0.344], ["H", 0.3333, 0.5, 0.344], ["H", 0.5, 0.8333, 0.344], ["H", 0.5, 0.3333, 0.344], ["H", 0.6667, 0.6667, 0.344], ["H", 0.8333, 0.0, 0.344], ["H", 0.6667, 0.1667, 0.344], ["H", 0.8333, 0.5, 0.344], ["H", 0.0, 0.8333, 0.344], ["H", 0.0, 0.3333, 0.344], ["Si", 0.9974, 0.497, 0.0017], ["Si", 0.1663, 0.837, 0.9985], ["Si", 0.9971, 0.9929, 0.9948], ["Si", 0.1623, 0.332, 0.0005], ["Si", 0.338, 0.6649, 0.9993], ["Si", 0.3355, 0.1711, 0.0016], ["Si", 0.5008, 0.4993, 0.0003], ["Si", 0.6641, 0.8281, 0.0008], ["Si", 0.4992, 0.9985, 0.9999], ["Si", 0.665, 0.3322, 0.0004], ["Si", 0.8334, 0.6625, 0.0002], ["Si", 0.8343, 0.1673, 0.0019], ["C", 0.1689, 0.6672, 0.0113], ["C", 0.3343, 0.0007, 0.0135], ["C", 0.1617, 0.1638, 0.0123], ["C", 0.3309, 0.497, 0.0136], ["C", 0.4995, 0.8324, 0.0138], ["C", 0.5013, 0.3354, 0.0151], ["C", 0.6672, 0.6655, 0.0144], ["C", 0.8326, 0.9974, 0.0117], ["C", 0.666, 0.1643, 0.0136], ["C", 0.8329, 0.4971, 0.0146], ["C", 0.9994, 0.8326, 0.0133], ["C", 0.9993, 0.3326, 0.0156], ["Si", 0.1673, 0.6672, 0.0546], ["Si", 0.3333, 0.9999, 0.0551], ["Si", 0.1647, 0.1654, 0.0546], ["Si", 0.3327, 0.499, 0.0553], ["Si", 0.4997, 0.8331, 0.0554], ["Si", 0.5005, 0.3344, 0.0558], ["Si", 0.6669, 0.6663, 0.0555], ["Si", 0.8336, 0.9989, 0.0547], ["Si", 0.6662, 0.1661, 0.0554], ["Si", 0.8331, 0.4995, 0.0557], ["Si", 0.0001, 0.834, 0.0547], ["Si", 0.9999, 0.3332, 0.0563], ["C", 0.1667, 0.5, 0.0692], ["C", 0.3333, 0.8333, 0.0692], ["C", 0.1667, 1.0, 0.0692], ["C", 0.3333, 0.3333, 0.0692], ["C", 0.5, 0.6667, 0.0692], ["C", 0.5, 0.1667, 0.0692], ["C", 0.6667, 0.5, 0.0692], ["C", 0.8333, 0.8333, 0.0692], ["C", 0.6667, 1.0, 0.0692], ["C", 0.8333, 0.3333, 0.0692], ["C", 0.0, 0.6667, 0.0692], ["C", 0.0, 0.1667, 0.0692], ["Si", 0.1667, 0.5, 0.1108], ["Si", 0.3333, 0.8333, 0.1108], ["Si", 0.1667, 1.0, 0.1108], ["Si", 0.3333, 0.3333, 0.1108], ["Si", 0.5, 0.6667, 0.1108], ["Si", 0.5, 0.1667, 0.1108], ["Si", 0.6667, 0.5, 0.1108], ["Si", 0.8333, 0.8333, 0.1108], ["Si", 0.6667, 1.0, 0.1108], ["Si", 0.8333, 0.3333, 0.1108], ["Si", 0.0, 0.6667, 0.1108], ["Si", 0.0, 0.1667, 0.1108], ["C", 0.1667, 0.6667, 0.1247], ["C", 0.3333, 0.0, 0.1247], ["C", 0.1667, 0.1667, 0.1247], ["C", 0.3333, 0.5, 0.1247], ["C", 0.5, 0.8333, 0.1247], ["C", 0.5, 0.3333, 0.1247], ["C", 0.6667, 0.6667, 0.1247], ["C", 0.8333, 0.0, 0.1247], ["C", 0.6667, 0.1667, 0.1247], ["C", 0.8333, 0.5, 0.1247], ["C", 0.0, 0.8333, 0.1247], ["C", 0.0, 0.3333, 0.1247], ["Si", 0.1667, 0.6667, 0.1663], ["Si", 0.3333, 0.0, 0.1663], ["Si", 0.1667, 0.1667, 0.1663], ["Si", 0.3333, 0.5, 0.1663], ["Si", 0.5, 0.8333, 0.1663], ["Si", 0.5, 0.3333, 0.1663], ["Si", 0.6667, 0.6667, 0.1663], ["Si", 0.8333, 0.0, 0.1663], ["Si", 0.6667, 0.1667, 0.1663], ["Si", 0.8333, 0.5, 0.1663], ["Si", 0.0, 0.8333, 0.1663], ["Si", 0.0, 0.3333, 0.1663], ["C", 1.0, 0.5, 0.18], ["C", 0.1667, 0.8333, 0.18], ["C", 0.0, 0.0, 0.18], ["C", 0.1667, 0.3333, 0.18], ["C", 0.3333, 0.6667, 0.18], ["C", 0.3333, 0.1667, 0.18], ["C", 0.5, 0.5, 0.18], ["C", 0.6667, 0.8333, 0.18], ["C", 0.5, 1.0, 0.18], ["C", 0.6667, 0.3333, 0.18], ["C", 0.8333, 0.6667, 0.18], ["C", 0.8333, 0.1667, 0.18], ["Si", 1.0, 0.5, 0.2217], ["Si", 0.1667, 0.8333, 0.2217], ["Si", 0.0, 0.0, 0.2217], ["Si", 0.1667, 0.3333, 0.2217], ["Si", 0.3333, 0.6667, 0.2217], ["Si", 0.3333, 0.1667, 0.2217], ["Si", 0.5, 0.5, 0.2217], ["Si", 0.6667, 0.8333, 0.2217], ["Si", 0.5, 1.0, 0.2217], ["Si", 0.6667, 0.3333, 0.2217], ["Si", 0.8333, 0.6667, 0.2217], ["Si", 0.8333, 0.1667, 0.2217], ["C", 0.1667, 0.6667, 0.2355], ["C", 0.3333, 0.0, 0.2355], ["C", 0.1667, 0.1667, 0.2355], ["C", 0.3333, 0.5, 0.2355], ["C", 0.5, 0.8333, 0.2355], ["C", 0.5, 0.3333, 0.2355], ["C", 0.6667, 0.6667, 0.2355], ["C", 0.8333, 0.0, 0.2355], ["C", 0.6667, 0.1667, 0.2355], ["C", 0.8333, 0.5, 0.2355], ["C", 0.0, 0.8333, 0.2355], ["C", 0.0, 0.3333, 0.2355], ["H", 0.1667, 0.6667, 0.2591], ["H", 0.3333, 0.0, 0.2591], ["H", 0.1667, 0.1667, 0.2591], ["H", 0.3333, 0.5, 0.2591], ["H", 0.5, 0.8333, 0.2591], ["H", 0.5, 0.3333, 0.2591], ["H", 0.6667, 0.6667, 0.2591], ["H", 0.8333, 0.0, 0.2591], ["H", 0.6667, 0.1667, 0.2591], ["H", 0.8333, 0.5, 0.2591], ["H", 0.0, 0.8333, 0.2591], ["H", 0.0, 0.3333, 0.2591], ["N", 0.8236, 0.6764, 0.6409], ["O", 0.2381, 0.6142, 0.7087], ["O", 0.9707, 0.3312, 0.919], ["O", 0.0236, 0.4721, 0.7528], ["O", 0.3708, 0.5037, 0.6887], ["O", 0.7941, 0.2188, 0.8047], ["O", 0.6776, 0.9645, 0.7973], ["O", 0.1503, 0.8927, 0.9049], ["O", 0.2696, 0.4243, 0.8826], ["Sc", 0.4973, 0.6054, 0.8715], ["P", 0.7837, 0.9972, 0.8587], ["O", 0.9918, 0.9946, 0.6401], ["Sc", 0.8854, 0.4147, 0.8268], ["O", 0.373, 0.6642, 0.9631], ["N", 0.4344, 0.5988, 0.7422], ["P", 0.6451, 0.4263, 0.8744], ["O", 0.3452, 0.1906, 0.9665], ["P", 0.2266, 0.1949, 0.7875], ["Sc", 0.1757, 0.5147, 0.6641], ["O", 0.4144, 0.8793, 0.9124], ["N", 0.1914, 0.8673, 0.6409], ["O", 0.9167, 0.0645, 0.8372], ["P", 0.3084, 0.3021, 0.8835], ["Sc", 0.1392, 0.3519, 0.8437], ["P", 0.3775, 0.0611, 0.8255], ["O", 0.3617, 0.735, 0.7988], ["N", 0.7063, 0.0988, 0.6915], ["N", 0.6758, 0.0571, 0.8508], ["O", 0.9901, 0.4687, 0.9649], ["Sc", 0.5205, 0.3394, 0.9386], ["O", 0.9118, 0.2051, 0.7494], ["P", 0.6547, 0.0789, 0.8158], ["N", 0.7077, 0.8239, 0.8589], ["O", 0.0644, 0.8874, 0.7068], ["Sc", 0.4479, 0.2173, 0.7345], ["O", 0.6794, 0.3993, 0.9066], ["O", 0.1313, 0.3389, 0.9633], ["N", 0.1737, 0.3653, 0.7292], ["P", 0.3139, 0.5334, 0.7177], ["N", 0.3156, 0.1558, 0.8085], ["O", 0.9508, 0.8135, 0.8556], ["N", 0.183, 0.3432, 0.6428], ["P", 0.1712, 0.2074, 0.7238], ["O", 0.8481, 0.0624, 0.8894], ["O", 0.9654, 0.3602, 0.7009], ["Sc", 0.5342, 0.7779, 0.7732], ["N", 0.7639, 0.4144, 0.74], ["O", 0.3585, 0.547, 0.8324], ["N", 0.5039, 0.5135, 0.9624], ["P", 0.3398, 0.9982, 0.6558], ["O", 0.5085, 0.4997, 0.6394], ["P", 0.2931, 0.6473, 0.8265], ["O", 0.9783, 0.9395, 0.7977], ["O", 0.4984, 0.9855, 0.9636], ["Sc", 0.0008, 0.8271, 0.664], ["O", 0.6136, 0.9066, 0.7355], ["Sc", 0.9732, 0.7704, 0.9359], ["Sc", 0.8741, 0.7559, 0.7758], ["P", 0.0041, 0.3419, 0.7321], ["O", 0.2904, 0.2415, 0.9146], ["N", 0.6508, 0.575, 0.7166], ["O", 0.193, 0.1894, 0.8622], ["O", 0.1288, 0.5378, 0.8233], ["Sc", 0.8075, 0.9463, 0.9291], ["O", 0.6664, 0.0867, 0.921], ["Sc", 0.7949, 0.3161, 0.6676], ["O", 0.9744, 0.6818, 0.7478], ["O", 0.9954, 0.4859, 0.641], ["N", 0.7194, 0.3591, 0.8548], ["N", 0.5248, 0.6756, 0.9146], ["P", 0.9059, 0.5245, 0.7572], ["O", 0.3415, 0.155, 0.6388], ["P", 0.9488, 0.9295, 0.7139], ["O", 0.6736, 0.838, 0.6409], ["Sc", 0.6653, 0.6667, 0.6686], ["O", 0.5144, 0.0706, 0.7335], ["O", 0.8359, 0.6493, 0.9652], ["O", 0.5815, 0.317, 0.6995], ["O", 0.4929, 0.3961, 0.7567], ["O", 0.2292, 0.9149, 0.8296], ["P", 0.7108, 0.4636, 0.7112], ["O", 0.3219, 0.6628, 0.6394], ["P", 0.8071, 0.7594, 0.8725], ["O", 0.3235, 0.7389, 0.8546], ["P", 0.5638, 0.5585, 0.7477], ["N", 0.6525, 0.6689, 0.7736], ["O", 0.9569, 0.3315, 0.8581], ["P", 0.5077, 0.0172, 0.9296], ["N", 0.8403, 0.7996, 0.9069], ["Sc", 0.0817, 0.999, 0.8355], ["O", 0.6679, 0.3253, 0.6386], ["O", 0.1659, 0.8541, 0.9628], ["P", 0.6175, 0.0307, 0.7191], ["P", 0.9904, 0.3341, 0.9512], ["O", 0.8784, 0.5298, 0.7904], ["O", 0.8222, 0.5212, 0.6864], ["Sc", 0.3459, 0.3328, 0.6621], ["Sc", 0.2982, 0.8932, 0.8779], ["O", 0.862, 0.1909, 0.9651], ["O", 0.8338, 0.1768, 0.6389], ["N", 0.221, 0.154, 0.7536], ["N", 0.5069, 0.0691, 0.8069], ["N", 0.9899, 0.978, 0.9562], ["Sc", 0.2142, 0.0472, 0.9362], ["N", 0.827, 0.852, 0.6893], ["O", 0.4453, 0.1171, 0.9236], ["N", 0.127, 0.2492, 0.8002], ["O", 0.304, 0.238, 0.7046], ["N", 0.6975, 0.5929, 0.8666], ["Sc", 0.7875, 0.2451, 0.8859], ["Sc", 0.9071, 0.0846, 0.7878], ["O", 0.6548, 0.327, 0.9653], ["O", 0.6457, 0.8057, 0.9635], ["O", 0.4752, 0.005, 0.6382], ["O", 0.8957, 0.9074, 0.7459], ["Sc", 0.8331, 0.0208, 0.6658], ["P", 0.504, 0.652, 0.9481], ["N", 0.024, 0.1045, 0.7078], ["O", 0.4156, 0.0963, 0.8584], ["N", 0.4728, 0.3816, 0.8735]]}, "definitions": "The barrier for holes is the channel's valence edge less the insulator's, and that for electrons is the insulator's conduction edge less the channel's. By our own rule, the glass's valence edge passes over one filled level for every 20 anions, which in oxides usually puts it 0.2 to 0.7 eV under the highest, and with nitrogen can put it further. Its conduction edge passes over up to as many empty levels that are spread over fewer than ten atoms.", "notes_on_the_results": {"known_limit": "Against 12 measured cases on GaN and SiC, ten of this method's conduction edges were within about 0.8 eV, as often high as low. MgO's was about 3 eV too low, and that of an oxide of Al and Ti 1.5 eV too high. So a change in the barrier for electrons between insulators was no better than predicting none. "}, "run_times": ["r²SCAN and HSE06 on the channel's crystal (8 atoms): 8 s on 16 vCPUs (Intel Xeon).", "melt, quench and vibrations of the glass with PET-MAD, 6 runs (115 atoms): 2,564 to 2,860 s each on 4 vCPUs (AMD EPYC).", "r²SCAN relaxation of the glass in the DFT code, 6 runs (115 atoms): 207 to 854 s each on 16 vCPUs (AMD EPYC, Intel Xeon).", "levels of the glass in the DFT code, once with HSE06 and twice with dielectric-dependent PBE0, 6 runs (115 atoms): 261 to 494 s each on 16 vCPUs (AMD EPYC).", "melt and quench of the insulator on the channel with PET-MAD, 10 runs (288 atoms): 838 to 5,578 s each on 16 vCPUs (AMD EPYC, Intel Xeon).", "r²SCAN relaxation of the stack in the DFT code, 10 runs (384 atoms): 232 to 477 s each on 16 vCPUs (AMD EPYC, Intel Xeon)."]}